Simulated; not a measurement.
{"formula": "Tl3UBr2Cl6", "space_group": "C2/m", "property": "relaxed structure and formation energy", "method": {"name": "r²SCAN+rVV10", "program": "dft", "known_error": "On compounds of Pa to Cm in our tests, with or without rVV10, it missed over 50 measured formation enthalpies by 0.07 to 0.08 eV per atom and 147 volumes by 2.2% on average. Its competing phases and elements may have used any of our builds. Put on one zero, their energies agreed within 0.13 meV per atom in nine of ten, but about one magnetic run in fifty ended in another state."}, "notes": ["A learned potential took the relaxation's first steps, and DFT finished it. No distortion of lower symmetry was looked for, except any that an order of spins or orbitals brings, so the crystal may be unstable against one.", "The values with spin–orbit coupling rest on a further run, with no atom moved and the spins started along c. All the others leave it out. With Pa to Cm we haven't tested the coupling's effect on the formation energy against measurement, and it can differ much between functionals and between programs.", "The hull is built from a list of measured and predicted phases of these elements, in the same method. Most of those were relaxed by a learned potential and then loosely by DFT, which in a few left the potential's cell as it was.", "In our tests the cohesive energies of Th to Cm missed by up to 1 eV per atom.", "Without spin–orbit coupling, which lowers free atoms of Tl, Pb, Bi and Po, the cohesive energy is too high.", "A label such as Tl1 counts that element's sites, in the structure's order.", "Our list of phases has no other structure of this formula, so none was compared.", "A partly filled 5f shell has several states in r²SCAN, and a calculation can end in one that is up to 0.1 eV per atom above the lowest, with another gap and another ranking of the magnetic orders.", "The moments on uranium are the spins alone, without the orbital moment, which opposes the spin and is usually as large or larger. The real moments on uranium, and their order, may be quite different, or they may vanish.", "Uranium has no stable isotope, so this crystal is radioactive.", "With spin–orbit coupling a gap in r²SCAN+rVV10 is usually too narrow, so it needn't be nearer the real one than the gap without.", "r²SCAN+rVV10 can choose the wrong magnetic order, or give one to a crystal that really has none."], "caution": "Some of these results are doubtful; see the notes after them.", "values": {"formation_energy_eV_per_atom": -1.473, "energy_above_hull_meV_per_atom": 70, "cohesive_energy_eV_per_atom": 3.46, "band_gap_eV": 0.74, "gap_is_direct": false, "least_direct_gap_eV": 0.82, "density_g_per_cm3": 5.02, "volume_Å3_per_atom": 33.76, "magnetic_order": "ferromagnetic", "kind_of_order_is_decided_in_this_method": false, "net_moment_μB_per_formula_unit": 1.0, "formation_energy_with_spin_orbit_eV_per_atom": -1.438, "band_gap_with_spin_orbit_eV": 0.54, "dimensions_of_bonding": 3, "is_polar": false, "nearest_neighbours_Å": {"U–Cl": 2.52, "Tl–Br": 3.17}, "neighbours": {"Tl1": "2 Br at 3.17 Å and 4 Cl at 3.19 Å", "Tl2": "2 Br at 3.22 Å and 4 Cl (2 at 3.27 and 2 at 3.31 Å)", "U": "6 Cl (2 at 2.52 and 4 at 2.54 Å) [UCl₆ octahedron, angles 87 to 93°]", "Br": "3 Tl (1 at 3.17 and 2 at 3.22 Å)", "Cl1": "1 U at 2.52 Å and 2 Tl at 3.31 Å", "Cl2": "1 U at 2.54 Å and 2 Tl at 3.19 and 3.27 Å"}, "lowest_mixture_of_other_formulas": [{"formula": "TlUCl6", "space_group": "C2/m", "share_of_atoms": 0.667, "formation_energy_eV_per_atom": -1.838, "structure_is_from": "Alexandria"}, {"formula": "TlBr", "space_group": "Pm-3m", "share_of_atoms": 0.333, "formation_energy_eV_per_atom": -0.954, "structure_is_from": "the Materials Project"}], "energy_above_that_mixture_meV_per_atom": 70}, "structure": {"cell": {"a": 16.297, "b": 8.798, "c": 5.652, "beta": 90.72}, "sites": [["Tl", "2a", 0, 0, 0], ["Tl", "4f", 0.25, 0.25, 0.5], ["U", "2d", 0, 0.5, 0.5], ["Br", "4i", 0.1907, 0, 0.1189], ["Cl", "4i", 0.3743, 0, 0.7552], ["Cl", "8j", 0.0702, 0.2934, 0.7413]], "relaxed_in": "r²SCAN+rVV10", "before_relaxation": {"source": "a calculated one from the Alexandria database", "space_group": "C2/m", "cell": {"a": 16.514, "b": 9.252, "c": 6.121, "beta": 90.54}, "sites": [["Tl", "2a", 0, 0, 0], ["Tl", "4f", 0.25, 0.25, 0.5], ["U", "2d", 0, 0.5, 0.5], ["Br", "4i", 0.1781, 0, 0.1946], ["Cl", "4i", 0.3747, 0, 0.7368], ["Cl", "8j", 0.0661, 0.3042, 0.7321]]}}, "notes_on_the_results": {"notes": ["Another state ties with parallel spins, which are shown by convention.", "The lowest orders that were compared lie within 1 meV per magnetic atom of each other, so in this method the crystal would order only below about 10 K, if at all, unless other pairs of spins couple more strongly.", "The crystal's relaxation moved far from the starting structure.", "Through its 2 Br and 4 Cl, Tl1 shares corners with 8 Tl (Tl–Br/Cl–Tl 115°) and 4 U. Through its 2 Br and 4 Cl, Tl2 shares edges with 2 Tl and 2 U, and corners with 4 Tl (Tl–Br/Cl–Tl 115°). Through its 6 Cl, U shares edges with 4 Tl, and corners with 4 Tl.", "The crystal's strongest bonds, judged by their lengths, formed layers before its relaxation, and now form a three-dimensional network. A bond that joins them, Tl–Cl, has shortened from 3.44 to 3.19 Å.", "The formation energy is relative to hcp Tl, α-U, solid Br₂ and Cl₂ molecules.", "The magnetic order is undecided, since the lowest states are too close to rank with confidence.", "The band gap is indirect, from the zone-boundary point k = (1, 0, −0.5) to the zone-boundary point k = (0.5, 0.5, −0.5). Both edges of the gap belong to the majority spin. The least direct gap within one spin lies at a point near k = (1, 0.27, −0.5). r²SCAN puts the filled 5f levels of uranium too high and the empty ones too low, so the real gap may be much wider than r²SCAN's, as it was by 1.5 to 2 eV in our tests of three dioxides. Here k is in the reciprocal axes of the conventional cell.", "Spin–orbit coupling changes the gap by at most a third, and on average narrows the direct gaps by under a third of the least one, so the bands are taken not to be inverted by it."]}, "run_times": {"relaxation_and_ground_state": ["The learned potential PET-OMat, first guess at the structure, which DFT may not use (12 atoms): 10 s on 4 vCPUs (Intel Xeon).", "r²SCAN+rVV10 single point, 2 runs (12 atoms): 19 s (48 k-points, light settings) and 36 s (24 k-points, spin-polarised) on 4 vCPUs (Intel Xeon).", "r²SCAN+rVV10 single point, 15 runs (spin-polarised): from 6 s (12 atoms, 48 k-points, light settings) to 33 s (24 atoms, 30 k-points, light settings) on 16 vCPUs, summing to 4.4 min.", "r²SCAN+rVV10 relaxation, 5 runs (spin-polarised): from 82 s (12 atoms, 48 k-points, 2 steps) to 4.8 min (12 atoms, 48 k-points, 14 steps) on 16 vCPUs (Intel Xeon), summing to 12 min.", "r²SCAN+rVV10 single point with band energies, 4 runs (12 atoms, spin-polarised): from 15 s (36 k-points, bands at 17 k-points) to 37 s (144 k-points, bands at 108 k-points) on 16 vCPUs (Intel Xeon), summing to 1.9 min.", "r²SCAN+rVV10+SOC single point with band energies, 2 runs (12 atoms, 36 k-points): 37 s (bands at 17 k-points) and 42 s (with a search for the band edges over many further k-points) on 16 vCPUs (Intel Xeon).", "Together these used 5.3 vCPU-hours."]}}